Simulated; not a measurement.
{"material": "amorphous La₀.₈Y₀.₂O₁.₅ on 4H-SiC", "family": "amorphous insulators on GaN and silicon carbide", "design": {"channel": "4H-SiC", "host": "La", "guest": "Y", "share": 0.2, "nitrogen": 0}, "what": "one periodic stack of amorphous La₀.₈Y₀.₂O₁.₅ and 4H-SiC(0001), with two interfaces", "formula": "La27Y7C120H24O63Si120", "method": "Quenched from the melt with the learned potential PET-MAD, and partly relaxed in r²SCAN with the channel's inner planes held. The barriers use this stack's line-up, HSE06 edges for the channel, and dielectric-dependent PBE0 edges for the vibrating glass. The channel is two mirrored halves, whose backs are capped with hydrogen and face each other across a gap.", "check_against_measurements": {"summary": "Barriers for holes were compared with 18 photoemission values from three groups, mostly of simple oxides on GaN. A change of insulator within one group's values was 0.63 eV off, against 1.03 eV for predicting no change, but among the metal oxides alone it was hardly better than predicting no change. Barriers for electrons failed the same check (1.6 eV off, no better than no change), and oxynitrides, the interface's own dipole and the other properties are unchecked.", "properties": {"barrier for holes": {"bar": "missed, with an error in a change of 0.63 eV, where 0.5 was allowed and predicting no change gives 1.03", "least_change_taken_as_resolved": "0.65 eV"}}, "failed": {"barrier for electrons": "an error in a change of 1.63 eV, against a bar of 0.50 and 1.60 for predicting no change"}}, "known_limit": "Against 12 measured cases on GaN and SiC, ten of this method's conduction edges were within about 0.8 eV, as often high as low. MgO's was about 3 eV too low, and that of an oxide of Al and Ti 1.5 eV too high. So a change in the barrier for electrons between insulators was no better than predicting none.", "caveats": ["By our own rule, a cell is partly crystallised if its cations' strongest Bragg peak is over half a perfect crystal's. Glassy ones have 0.15 to 0.4 of it, and some lie between.", "The hybrid's gaps of these glasses can miss those of real films by about 2 eV either way. Silica's is 9.9 eV against a measured 8.9 (Afanas'ev and Stesmans, 2000), and MgO's barriers on GaN are 2.3 eV for holes and 0.1 for electrons, against a measured 1.2 and 2.8 (Supardan and colleagues, 2019)."], "caution": "Some of these results are doubtful; see the notes after them.", "quench_ps": 13.8, "partly_crystallised": false, "strongest_bragg_peak_of_the_cations": 0.354, "barriers_ev": {"electrons": 0.411, "holes": 1.676}, "r2scan_gap_at_one_k_point_ev": 1.826, "largest_force_left_ev_angstrom": 0.042, "structure_from_learned_potential": {"lattice_angstrom": [[9.228, 5.328, 0.0], [-9.228, 5.328, 0.0], [0.0, 0.0, 46.045]], "sites_fractional": [["Si", 0.0012, 0.5004, 0.5897], ["Si", 0.1641, 0.8326, 0.597], ["Si", 0.001, 0.0026, 0.5965], ["Si", 0.1727, 0.3443, 0.5952], ["Si", 0.3348, 0.672, 0.5956], ["Si", 0.3318, 0.1674, 0.5972], ["Si", 0.5026, 0.5051, 0.5965], ["Si", 0.6676, 0.8374, 0.597], ["Si", 0.4988, 0.0006, 0.5957], ["Si", 0.6701, 0.3323, 0.5972], ["Si", 0.836, 0.6646, 0.5948], ["Si", 0.8398, 0.1696, 0.5949], ["C", 0.168, 0.6701, 0.581], ["C", 0.3311, 0.0003, 0.5825], ["C", 0.1677, 0.1711, 0.5826], ["C", 0.3384, 0.5067, 0.5814], ["C", 0.5017, 0.8361, 0.5817], ["C", 0.5022, 0.3348, 0.5834], ["C", 0.6697, 0.6699, 0.5825], ["C", 0.8347, 0.001, 0.5818], ["C", 0.669, 0.167, 0.5823], ["C", 0.8317, 0.4975, 0.5805], ["C", 0.0008, 0.8351, 0.5821], ["C", 0.0033, 0.3348, 0.5801], ["Si", 0.1671, 0.6676, 0.5401], ["Si", 0.3325, 1.0, 0.5412], ["Si", 0.1669, 0.1674, 0.5412], ["Si", 0.3347, 0.5013, 0.5406], ["Si", 0.5006, 0.8338, 0.5409], ["Si", 0.5003, 0.3334, 0.5416], ["Si", 0.6669, 0.6674, 0.5411], ["Si", 0.8332, 0.9996, 0.5409], ["Si", 0.6667, 0.1666, 0.541], ["Si", 0.8324, 0.4991, 0.5399], ["Si", 0.0004, 0.8341, 0.541], ["Si", 0.0005, 0.3332, 0.5396], ["C", 0.1667, 0.5, 0.5269], ["C", 0.3333, 0.8333, 0.5269], ["C", 0.1667, 1.0, 0.5269], ["C", 0.3333, 0.3333, 0.5269], ["C", 0.5, 0.6667, 0.5269], ["C", 0.5, 0.1667, 0.5269], ["C", 0.6667, 0.5, 0.5269], ["C", 0.8333, 0.8333, 0.5269], ["C", 0.6667, 1.0, 0.5269], ["C", 0.8333, 0.3333, 0.5269], ["C", 0.0, 0.6667, 0.5269], ["C", 0.0, 0.1667, 0.5269], ["Si", 0.1667, 0.5, 0.4858], ["Si", 0.3333, 0.8333, 0.4858], ["Si", 0.1667, 1.0, 0.4858], ["Si", 0.3333, 0.3333, 0.4858], ["Si", 0.5, 0.6667, 0.4858], ["Si", 0.5, 0.1667, 0.4858], ["Si", 0.6667, 0.5, 0.4858], ["Si", 0.8333, 0.8333, 0.4858], ["Si", 0.6667, 1.0, 0.4858], ["Si", 0.8333, 0.3333, 0.4858], ["Si", 0.0, 0.6667, 0.4858], ["Si", 0.0, 0.1667, 0.4858], ["C", 0.1667, 0.6667, 0.4721], ["C", 0.3333, 0.0, 0.4721], ["C", 0.1667, 0.1667, 0.4721], ["C", 0.3333, 0.5, 0.4721], ["C", 0.5, 0.8333, 0.4721], ["C", 0.5, 0.3333, 0.4721], ["C", 0.6667, 0.6667, 0.4721], ["C", 0.8333, 0.0, 0.4721], ["C", 0.6667, 0.1667, 0.4721], ["C", 0.8333, 0.5, 0.4721], ["C", 0.0, 0.8333, 0.4721], ["C", 0.0, 0.3333, 0.4721], ["Si", 0.1667, 0.6667, 0.4311], ["Si", 0.3333, 0.0, 0.4311], ["Si", 0.1667, 0.1667, 0.4311], ["Si", 0.3333, 0.5, 0.4311], ["Si", 0.5, 0.8333, 0.4311], ["Si", 0.5, 0.3333, 0.4311], ["Si", 0.6667, 0.6667, 0.4311], ["Si", 0.8333, 0.0, 0.4311], ["Si", 0.6667, 0.1667, 0.4311], ["Si", 0.8333, 0.5, 0.4311], ["Si", 0.0, 0.8333, 0.4311], ["Si", 0.0, 0.3333, 0.4311], ["C", 1.0, 0.5, 0.4176], ["C", 0.1667, 0.8333, 0.4176], ["C", 0.0, 0.0, 0.4176], ["C", 0.1667, 0.3333, 0.4176], ["C", 0.3333, 0.6667, 0.4176], ["C", 0.3333, 0.1667, 0.4176], ["C", 0.5, 0.5, 0.4176], ["C", 0.6667, 0.8333, 0.4176], ["C", 0.5, 1.0, 0.4176], ["C", 0.6667, 0.3333, 0.4176], ["C", 0.8333, 0.6667, 0.4176], ["C", 0.8333, 0.1667, 0.4176], ["Si", 1.0, 0.5, 0.3764], ["Si", 0.1667, 0.8333, 0.3764], ["Si", 0.0, 0.0, 0.3764], ["Si", 0.1667, 0.3333, 0.3764], ["Si", 0.3333, 0.6667, 0.3764], ["Si", 0.3333, 0.1667, 0.3764], ["Si", 0.5, 0.5, 0.3764], ["Si", 0.6667, 0.8333, 0.3764], ["Si", 0.5, 1.0, 0.3764], ["Si", 0.6667, 0.3333, 0.3764], ["Si", 0.8333, 0.6667, 0.3764], ["Si", 0.8333, 0.1667, 0.3764], ["C", 0.1667, 0.6667, 0.3627], ["C", 0.3333, 0.0, 0.3627], ["C", 0.1667, 0.1667, 0.3627], ["C", 0.3333, 0.5, 0.3627], ["C", 0.5, 0.8333, 0.3627], ["C", 0.5, 0.3333, 0.3627], ["C", 0.6667, 0.6667, 0.3627], ["C", 0.8333, 0.0, 0.3627], ["C", 0.6667, 0.1667, 0.3627], ["C", 0.8333, 0.5, 0.3627], ["C", 0.0, 0.8333, 0.3627], ["C", 0.0, 0.3333, 0.3627], ["H", 0.1667, 0.6667, 0.3395], ["H", 0.3333, 0.0, 0.3395], ["H", 0.1667, 0.1667, 0.3395], ["H", 0.3333, 0.5, 0.3395], ["H", 0.5, 0.8333, 0.3395], ["H", 0.5, 0.3333, 0.3395], ["H", 0.6667, 0.6667, 0.3395], ["H", 0.8333, 0.0, 0.3395], ["H", 0.6667, 0.1667, 0.3395], ["H", 0.8333, 0.5, 0.3395], ["H", 0.0, 0.8333, 0.3395], ["H", 0.0, 0.3333, 0.3395], ["Si", 0.0027, 0.5027, 0.9981], ["Si", 0.1701, 0.8345, 0.9992], ["Si", 0.9985, 0.9923, 0.0005], ["Si", 0.1678, 0.3339, 0.999], ["Si", 0.3387, 0.6705, 0.9999], ["Si", 0.3337, 0.1698, 0.9992], ["Si", 0.5009, 0.5047, 0.9988], ["Si", 0.67, 0.8353, 0.0039], ["Si", 0.5074, 0.0035, 0.9983], ["Si", 0.6686, 0.3322, 0.9992], ["Si", 0.8316, 0.6622, 0.9998], ["Si", 0.84, 0.1687, 0.9998], ["C", 0.1697, 0.668, 0.0131], ["C", 0.3381, 0.0026, 0.0125], ["C", 0.1651, 0.1652, 0.0133], ["C", 0.3344, 0.501, 0.0134], ["C", 0.5026, 0.8368, 0.0141], ["C", 0.5023, 0.3367, 0.0127], ["C", 0.668, 0.6666, 0.0143], ["C", 0.8368, 0.0016, 0.0145], ["C", 0.6711, 0.1675, 0.0132], ["C", 0.8346, 0.4981, 0.0133], ["C", 0.0007, 0.8284, 0.0139], ["C", 0.0031, 0.3365, 0.0133], ["Si", 0.1668, 0.6667, 0.0542], ["Si", 0.3343, 0.0005, 0.0539], ["Si", 0.1664, 0.1666, 0.0543], ["Si", 0.3332, 0.4998, 0.0543], ["Si", 0.5003, 0.8342, 0.055], ["Si", 0.5004, 0.3341, 0.054], ["Si", 0.6668, 0.6665, 0.055], ["Si", 0.8338, 0.0004, 0.0552], ["Si", 0.6673, 0.1669, 0.0543], ["Si", 0.8338, 0.4995, 0.0543], ["Si", 0.0003, 0.8322, 0.0546], ["Si", 0.0006, 0.3343, 0.0542], ["C", 0.1667, 0.5, 0.0682], ["C", 0.3333, 0.8333, 0.0682], ["C", 0.1667, 1.0, 0.0682], ["C", 0.3333, 0.3333, 0.0682], ["C", 0.5, 0.6667, 0.0682], ["C", 0.5, 0.1667, 0.0682], ["C", 0.6667, 0.5, 0.0682], ["C", 0.8333, 0.8333, 0.0682], ["C", 0.6667, 1.0, 0.0682], ["C", 0.8333, 0.3333, 0.0682], ["C", 0.0, 0.6667, 0.0682], ["C", 0.0, 0.1667, 0.0682], ["Si", 0.1667, 0.5, 0.1094], ["Si", 0.3333, 0.8333, 0.1094], ["Si", 0.1667, 1.0, 0.1094], ["Si", 0.3333, 0.3333, 0.1094], ["Si", 0.5, 0.6667, 0.1094], ["Si", 0.5, 0.1667, 0.1094], ["Si", 0.6667, 0.5, 0.1094], ["Si", 0.8333, 0.8333, 0.1094], ["Si", 0.6667, 1.0, 0.1094], ["Si", 0.8333, 0.3333, 0.1094], ["Si", 0.0, 0.6667, 0.1094], ["Si", 0.0, 0.1667, 0.1094], ["C", 0.1667, 0.6667, 0.1231], ["C", 0.3333, 0.0, 0.1231], ["C", 0.1667, 0.1667, 0.1231], ["C", 0.3333, 0.5, 0.1231], ["C", 0.5, 0.8333, 0.1231], ["C", 0.5, 0.3333, 0.1231], ["C", 0.6667, 0.6667, 0.1231], ["C", 0.8333, 0.0, 0.1231], ["C", 0.6667, 0.1667, 0.1231], ["C", 0.8333, 0.5, 0.1231], ["C", 0.0, 0.8333, 0.1231], ["C", 0.0, 0.3333, 0.1231], ["Si", 0.1667, 0.6667, 0.1641], ["Si", 0.3333, 0.0, 0.1641], ["Si", 0.1667, 0.1667, 0.1641], ["Si", 0.3333, 0.5, 0.1641], ["Si", 0.5, 0.8333, 0.1641], ["Si", 0.5, 0.3333, 0.1641], ["Si", 0.6667, 0.6667, 0.1641], ["Si", 0.8333, 0.0, 0.1641], ["Si", 0.6667, 0.1667, 0.1641], ["Si", 0.8333, 0.5, 0.1641], ["Si", 0.0, 0.8333, 0.1641], ["Si", 0.0, 0.3333, 0.1641], ["C", 1.0, 0.5, 0.1776], ["C", 0.1667, 0.8333, 0.1776], ["C", 0.0, 0.0, 0.1776], ["C", 0.1667, 0.3333, 0.1776], ["C", 0.3333, 0.6667, 0.1776], ["C", 0.3333, 0.1667, 0.1776], ["C", 0.5, 0.5, 0.1776], ["C", 0.6667, 0.8333, 0.1776], ["C", 0.5, 1.0, 0.1776], ["C", 0.6667, 0.3333, 0.1776], ["C", 0.8333, 0.6667, 0.1776], ["C", 0.8333, 0.1667, 0.1776], ["Si", 1.0, 0.5, 0.2187], ["Si", 0.1667, 0.8333, 0.2187], ["Si", 0.0, 0.0, 0.2187], ["Si", 0.1667, 0.3333, 0.2187], ["Si", 0.3333, 0.6667, 0.2187], ["Si", 0.3333, 0.1667, 0.2187], ["Si", 0.5, 0.5, 0.2187], ["Si", 0.6667, 0.8333, 0.2187], ["Si", 0.5, 1.0, 0.2187], ["Si", 0.6667, 0.3333, 0.2187], ["Si", 0.8333, 0.6667, 0.2187], ["Si", 0.8333, 0.1667, 0.2187], ["C", 0.1667, 0.6667, 0.2324], ["C", 0.3333, 0.0, 0.2324], ["C", 0.1667, 0.1667, 0.2324], ["C", 0.3333, 0.5, 0.2324], ["C", 0.5, 0.8333, 0.2324], ["C", 0.5, 0.3333, 0.2324], ["C", 0.6667, 0.6667, 0.2324], ["C", 0.8333, 0.0, 0.2324], ["C", 0.6667, 0.1667, 0.2324], ["C", 0.8333, 0.5, 0.2324], ["C", 0.0, 0.8333, 0.2324], ["C", 0.0, 0.3333, 0.2324], ["H", 0.1667, 0.6667, 0.2557], ["H", 0.3333, 0.0, 0.2557], ["H", 0.1667, 0.1667, 0.2557], ["H", 0.3333, 0.5, 0.2557], ["H", 0.5, 0.8333, 0.2557], ["H", 0.5, 0.3333, 0.2557], ["H", 0.6667, 0.6667, 0.2557], ["H", 0.8333, 0.0, 0.2557], ["H", 0.6667, 0.1667, 0.2557], ["H", 0.8333, 0.5, 0.2557], ["H", 0.0, 0.8333, 0.2557], ["H", 0.0, 0.3333, 0.2557], ["La", 0.857, 0.8666, 0.7961], ["O", 0.0102, 0.5136, 0.9627], ["O", 0.6157, 0.798, 0.7788], ["O", 0.7695, 0.2289, 0.8737], ["O", 0.1781, 0.1868, 0.8435], ["O", 0.3316, 0.3887, 0.7877], ["O", 0.9196, 0.6584, 0.6885], ["Y", 0.2989, 0.3927, 0.7387], ["O", 0.9797, 0.9671, 0.9659], ["O", 0.2757, 0.5313, 0.8437], ["La", 0.0318, 0.1277, 0.9313], ["La", 0.3159, 0.3895, 0.877], ["La", 0.088, 0.0152, 0.7314], ["O", 0.5217, 0.4518, 0.8496], ["O", 0.1201, 0.9734, 0.9059], ["O", 0.3962, 0.6282, 0.9042], ["O", 0.7854, 0.0089, 0.9131], ["Y", 0.4828, 0.1164, 0.7313], ["O", 0.976, 0.5306, 0.749], ["La", 0.4012, 0.6134, 0.6701], ["O", 0.9105, 0.3155, 0.6865], ["La", 0.6835, 0.0916, 0.6642], ["O", 0.3415, 0.2052, 0.7442], ["O", 0.4618, 0.2725, 0.9051], ["O", 0.3285, 0.0021, 0.8443], ["La", 0.9888, 0.5446, 0.6564], ["La", 0.7956, 0.436, 0.7936], ["O", 0.6827, 0.0717, 0.7418], ["La", 0.2127, 0.7125, 0.7333], ["O", 0.5091, 0.5267, 0.9636], ["La", 0.064, 0.2073, 0.6646], ["La", 0.0788, 0.2785, 0.806], ["O", 0.5225, 0.0063, 0.9627], ["O", 0.3261, 0.6828, 0.6304], ["O", 0.3744, 0.6258, 0.733], ["O", 0.9085, 0.0024, 0.6955], ["O", 0.0688, 0.2759, 0.7491], ["Y", 0.1112, 0.9544, 0.8591], ["O", 0.9983, 0.0031, 0.632], ["La", 0.8268, 0.7984, 0.662], ["O", 0.5442, 0.8432, 0.8381], ["O", 0.8635, 0.1831, 0.6298], ["La", 0.7599, 0.0095, 0.8625], ["O", 0.8383, 0.0765, 0.811], ["La", 0.5868, 0.7749, 0.9351], ["La", 0.637, 0.8315, 0.7277], ["O", 0.294, 0.3533, 0.6901], ["O", 0.5074, 0.8662, 0.6884], ["O", 0.8682, 0.8115, 0.7461], ["Y", 0.8808, 0.2929, 0.7324], ["O", 0.4941, 0.0008, 0.631], ["O", 0.1486, 0.661, 0.9053], ["O", 0.1712, 0.838, 0.9638], ["O", 0.0125, 0.7068, 0.8591], ["La", 0.4843, 0.5953, 0.8127], ["O", 0.8527, 0.1645, 0.9647], ["O", 0.8756, 0.8776, 0.8501], ["O", 0.9577, 0.4072, 0.8195], ["O", 0.6988, 0.6707, 0.9097], ["O", 0.7418, 0.6133, 0.8074], ["O", 0.667, 0.3237, 0.9636], ["O", 0.3853, 0.9703, 0.7698], ["La", 0.7849, 0.5813, 0.7273], ["O", 0.0879, 0.3459, 0.9016], ["O", 0.3294, 0.1756, 0.9642], ["O", 0.5023, 0.5123, 0.632], ["O", 0.6687, 0.8434, 0.6325], ["La", 0.7652, 0.6315, 0.8638], ["O", 0.1539, 0.8152, 0.6324], ["Y", 0.322, 0.8986, 0.6665], ["La", 0.4946, 0.3321, 0.6629], ["O", 0.8461, 0.6464, 0.6296], ["O", 0.0954, 0.0365, 0.7835], ["La", 0.5909, 0.9997, 0.7939], ["La", 0.337, 0.1546, 0.7964], ["Y", 0.1941, 0.5278, 0.9353], ["O", 0.6846, 0.3359, 0.7436], ["O", 0.1754, 0.3718, 0.6299], ["La", 0.5404, 0.2052, 0.863], ["O", 0.8131, 0.6445, 0.9648], ["O", 0.3586, 0.6839, 0.965], ["O", 0.5943, 0.2253, 0.8108], ["O", 0.1651, 0.3365, 0.9636], ["La", 0.9856, 0.4632, 0.8702], ["La", 0.9841, 0.7151, 0.9284], ["La", 0.3429, 0.0266, 0.9317], ["O", 0.63, 0.6372, 0.6971], ["La", 0.7276, 0.1921, 0.9277], ["O", 0.8068, 0.4784, 0.9028], ["La", 0.3402, 0.7745, 0.8688], ["Y", 0.6214, 0.4577, 0.9333], ["O", 0.5086, 0.141, 0.6843], ["O", 0.6828, 0.333, 0.6327], ["O", 0.3268, 0.1664, 0.6327], ["O", 0.2428, 0.9292, 0.7115], ["O", 0.501, 0.9962, 0.8961], ["O", 0.2011, 0.6608, 0.6844]]}, "structure_after_r2scan": {"lattice_angstrom": [[9.228, 5.328, 0.0], [-9.228, 5.328, 0.0], [0.0, 0.0, 46.045]], "sites_fractional": [["Si", 0.0009, 0.5, 0.5846], ["Si", 0.1613, 0.8317, 0.5965], ["Si", 0.997, 0.9985, 0.5963], ["Si", 0.171, 0.3429, 0.5958], ["Si", 0.3351, 0.6709, 0.5957], ["Si", 0.3287, 0.1653, 0.5967], ["Si", 0.5013, 0.5027, 0.5968], ["Si", 0.6657, 0.8364, 0.5965], ["Si", 0.4959, 0.9983, 0.5955], ["Si", 0.6666, 0.3295, 0.597], ["Si", 0.8354, 0.6655, 0.5943], ["Si", 0.8346, 0.1663, 0.5948], ["C", 0.1672, 0.6686, 0.5809], ["C", 0.3292, 0.9989, 0.5823], ["C", 0.1644, 0.1695, 0.5829], ["C", 0.3367, 0.5046, 0.5818], ["C", 0.4999, 0.8347, 0.5815], ["C", 0.5002, 0.3333, 0.5833], ["C", 0.6678, 0.6682, 0.5826], ["C", 0.8328, 0.0, 0.5815], ["C", 0.666, 0.1653, 0.5821], ["C", 0.831, 0.4965, 0.5807], ["C", 0.9992, 0.834, 0.5814], ["C", 0.0009, 0.3331, 0.5805], ["Si", 0.1679, 0.6682, 0.5395], ["Si", 0.3321, 0.0, 0.5412], ["Si", 0.1665, 0.1672, 0.5414], ["Si", 0.3349, 0.5009, 0.5409], ["Si", 0.5006, 0.8334, 0.5409], ["Si", 0.4997, 0.3327, 0.5416], ["Si", 0.6667, 0.6676, 0.5412], ["Si", 0.8326, 0.9992, 0.5409], ["Si", 0.6657, 0.1656, 0.541], ["Si", 0.8316, 0.4989, 0.5393], ["Si", 0.0001, 0.8345, 0.5408], ["Si", 0.0002, 0.332, 0.5392], ["C", 0.1667, 0.5, 0.5269], ["C", 0.3333, 0.8333, 0.5269], ["C", 0.1667, 1.0, 0.5269], ["C", 0.3333, 0.3333, 0.5269], ["C", 0.5, 0.6667, 0.5269], ["C", 0.5, 0.1667, 0.5269], ["C", 0.6667, 0.5, 0.5269], ["C", 0.8333, 0.8333, 0.5269], ["C", 0.6667, 1.0, 0.5269], ["C", 0.8333, 0.3333, 0.5269], ["C", 0.0, 0.6667, 0.5269], ["C", 0.0, 0.1667, 0.5269], ["Si", 0.1667, 0.5, 0.4858], ["Si", 0.3333, 0.8333, 0.4858], ["Si", 0.1667, 1.0, 0.4858], ["Si", 0.3333, 0.3333, 0.4858], ["Si", 0.5, 0.6667, 0.4858], ["Si", 0.5, 0.1667, 0.4858], ["Si", 0.6667, 0.5, 0.4858], ["Si", 0.8333, 0.8333, 0.4858], ["Si", 0.6667, 1.0, 0.4858], ["Si", 0.8333, 0.3333, 0.4858], ["Si", 0.0, 0.6667, 0.4858], ["Si", 0.0, 0.1667, 0.4858], ["C", 0.1667, 0.6667, 0.4721], ["C", 0.3333, 0.0, 0.4721], ["C", 0.1667, 0.1667, 0.4721], ["C", 0.3333, 0.5, 0.4721], ["C", 0.5, 0.8333, 0.4721], ["C", 0.5, 0.3333, 0.4721], ["C", 0.6667, 0.6667, 0.4721], ["C", 0.8333, 0.0, 0.4721], ["C", 0.6667, 0.1667, 0.4721], ["C", 0.8333, 0.5, 0.4721], ["C", 0.0, 0.8333, 0.4721], ["C", 0.0, 0.3333, 0.4721], ["Si", 0.1667, 0.6667, 0.4311], ["Si", 0.3333, 0.0, 0.4311], ["Si", 0.1667, 0.1667, 0.4311], ["Si", 0.3333, 0.5, 0.4311], ["Si", 0.5, 0.8333, 0.4311], ["Si", 0.5, 0.3333, 0.4311], ["Si", 0.6667, 0.6667, 0.4311], ["Si", 0.8333, 0.0, 0.4311], ["Si", 0.6667, 0.1667, 0.4311], ["Si", 0.8333, 0.5, 0.4311], ["Si", 0.0, 0.8333, 0.4311], ["Si", 0.0, 0.3333, 0.4311], ["C", 1.0, 0.5, 0.4176], ["C", 0.1667, 0.8333, 0.4176], ["C", 0.0, 0.0, 0.4176], ["C", 0.1667, 0.3333, 0.4176], ["C", 0.3333, 0.6667, 0.4176], ["C", 0.3333, 0.1667, 0.4176], ["C", 0.5, 0.5, 0.4176], ["C", 0.6667, 0.8333, 0.4176], ["C", 0.5, 1.0, 0.4176], ["C", 0.6667, 0.3333, 0.4176], ["C", 0.8333, 0.6667, 0.4176], ["C", 0.8333, 0.1667, 0.4176], ["Si", 1.0, 0.5, 0.3764], ["Si", 0.1667, 0.8333, 0.3764], ["Si", 0.0, 0.0, 0.3764], ["Si", 0.1667, 0.3333, 0.3764], ["Si", 0.3333, 0.6667, 0.3764], ["Si", 0.3333, 0.1667, 0.3764], ["Si", 0.5, 0.5, 0.3764], ["Si", 0.6667, 0.8333, 0.3764], ["Si", 0.5, 1.0, 0.3764], ["Si", 0.6667, 0.3333, 0.3764], ["Si", 0.8333, 0.6667, 0.3764], ["Si", 0.8333, 0.1667, 0.3764], ["C", 0.1667, 0.6667, 0.3627], ["C", 0.3333, 0.0, 0.3627], ["C", 0.1667, 0.1667, 0.3627], ["C", 0.3333, 0.5, 0.3627], ["C", 0.5, 0.8333, 0.3627], ["C", 0.5, 0.3333, 0.3627], ["C", 0.6667, 0.6667, 0.3627], ["C", 0.8333, 0.0, 0.3627], ["C", 0.6667, 0.1667, 0.3627], ["C", 0.8333, 0.5, 0.3627], ["C", 0.0, 0.8333, 0.3627], ["C", 0.0, 0.3333, 0.3627], ["H", 0.1667, 0.6667, 0.3395], ["H", 0.3333, 0.0, 0.3395], ["H", 0.1667, 0.1667, 0.3395], ["H", 0.3333, 0.5, 0.3395], ["H", 0.5, 0.8333, 0.3395], ["H", 0.5, 0.3333, 0.3395], ["H", 0.6667, 0.6667, 0.3395], ["H", 0.8333, 0.0, 0.3395], ["H", 0.6667, 0.1667, 0.3395], ["H", 0.8333, 0.5, 0.3395], ["H", 0.0, 0.8333, 0.3395], ["H", 0.0, 0.3333, 0.3395], ["Si", 0.0001, 0.5008, 0.9985], ["Si", 0.1659, 0.8312, 0.9992], ["Si", 0.9974, 0.9902, 0.0008], ["Si", 0.1642, 0.3299, 0.9989], ["Si", 0.3336, 0.6655, 0.9999], ["Si", 0.3326, 0.1684, 0.999], ["Si", 0.4966, 0.5012, 0.9991], ["Si", 0.6687, 0.8342, 0.0093], ["Si", 0.5038, 0.0025, 0.9981], ["Si", 0.6669, 0.3306, 0.9992], ["Si", 0.8303, 0.6606, 0.9998], ["Si", 0.8365, 0.1679, 0.9996], ["C", 0.1678, 0.6663, 0.0132], ["C", 0.335, 0.0002, 0.0123], ["C", 0.1637, 0.1631, 0.0131], ["C", 0.3311, 0.4978, 0.0134], ["C", 0.5003, 0.8343, 0.0135], ["C", 0.5009, 0.3353, 0.0127], ["C", 0.6656, 0.6652, 0.0141], ["C", 0.8354, 0.0011, 0.0146], ["C", 0.6682, 0.1653, 0.0132], ["C", 0.8326, 0.4968, 0.0134], ["C", 0.9982, 0.8265, 0.0141], ["C", 0.0005, 0.3341, 0.0131], ["Si", 0.1662, 0.6659, 0.0541], ["Si", 0.3338, 0.0005, 0.0537], ["Si", 0.1665, 0.1661, 0.0541], ["Si", 0.3319, 0.4986, 0.0542], ["Si", 0.4992, 0.8337, 0.0554], ["Si", 0.4998, 0.3335, 0.0539], ["Si", 0.6665, 0.6655, 0.0556], ["Si", 0.8345, 0.0013, 0.0558], ["Si", 0.6669, 0.167, 0.0542], ["Si", 0.8338, 0.4993, 0.0542], ["Si", 0.0003, 0.8317, 0.0546], ["Si", 0.0, 0.3341, 0.0541], ["C", 0.1667, 0.5, 0.0682], ["C", 0.3333, 0.8333, 0.0682], ["C", 0.1667, 1.0, 0.0682], ["C", 0.3333, 0.3333, 0.0682], ["C", 0.5, 0.6667, 0.0682], ["C", 0.5, 0.1667, 0.0682], ["C", 0.6667, 0.5, 0.0682], ["C", 0.8333, 0.8333, 0.0682], ["C", 0.6667, 1.0, 0.0682], ["C", 0.8333, 0.3333, 0.0682], ["C", 0.0, 0.6667, 0.0682], ["C", 0.0, 0.1667, 0.0682], ["Si", 0.1667, 0.5, 0.1094], ["Si", 0.3333, 0.8333, 0.1094], ["Si", 0.1667, 1.0, 0.1094], ["Si", 0.3333, 0.3333, 0.1094], ["Si", 0.5, 0.6667, 0.1094], ["Si", 0.5, 0.1667, 0.1094], ["Si", 0.6667, 0.5, 0.1094], ["Si", 0.8333, 0.8333, 0.1094], ["Si", 0.6667, 1.0, 0.1094], ["Si", 0.8333, 0.3333, 0.1094], ["Si", 0.0, 0.6667, 0.1094], ["Si", 0.0, 0.1667, 0.1094], ["C", 0.1667, 0.6667, 0.1231], ["C", 0.3333, 0.0, 0.1231], ["C", 0.1667, 0.1667, 0.1231], ["C", 0.3333, 0.5, 0.1231], ["C", 0.5, 0.8333, 0.1231], ["C", 0.5, 0.3333, 0.1231], ["C", 0.6667, 0.6667, 0.1231], ["C", 0.8333, 0.0, 0.1231], ["C", 0.6667, 0.1667, 0.1231], ["C", 0.8333, 0.5, 0.1231], ["C", 0.0, 0.8333, 0.1231], ["C", 0.0, 0.3333, 0.1231], ["Si", 0.1667, 0.6667, 0.1641], ["Si", 0.3333, 0.0, 0.1641], ["Si", 0.1667, 0.1667, 0.1641], ["Si", 0.3333, 0.5, 0.1641], ["Si", 0.5, 0.8333, 0.1641], ["Si", 0.5, 0.3333, 0.1641], ["Si", 0.6667, 0.6667, 0.1641], ["Si", 0.8333, 0.0, 0.1641], ["Si", 0.6667, 0.1667, 0.1641], ["Si", 0.8333, 0.5, 0.1641], ["Si", 0.0, 0.8333, 0.1641], ["Si", 0.0, 0.3333, 0.1641], ["C", 1.0, 0.5, 0.1776], ["C", 0.1667, 0.8333, 0.1776], ["C", 0.0, 0.0, 0.1776], ["C", 0.1667, 0.3333, 0.1776], ["C", 0.3333, 0.6667, 0.1776], ["C", 0.3333, 0.1667, 0.1776], ["C", 0.5, 0.5, 0.1776], ["C", 0.6667, 0.8333, 0.1776], ["C", 0.5, 1.0, 0.1776], ["C", 0.6667, 0.3333, 0.1776], ["C", 0.8333, 0.6667, 0.1776], ["C", 0.8333, 0.1667, 0.1776], ["Si", 1.0, 0.5, 0.2187], ["Si", 0.1667, 0.8333, 0.2187], ["Si", 0.0, 0.0, 0.2187], ["Si", 0.1667, 0.3333, 0.2187], ["Si", 0.3333, 0.6667, 0.2187], ["Si", 0.3333, 0.1667, 0.2187], ["Si", 0.5, 0.5, 0.2187], ["Si", 0.6667, 0.8333, 0.2187], ["Si", 0.5, 1.0, 0.2187], ["Si", 0.6667, 0.3333, 0.2187], ["Si", 0.8333, 0.6667, 0.2187], ["Si", 0.8333, 0.1667, 0.2187], ["C", 0.1667, 0.6667, 0.2324], ["C", 0.3333, 0.0, 0.2324], ["C", 0.1667, 0.1667, 0.2324], ["C", 0.3333, 0.5, 0.2324], ["C", 0.5, 0.8333, 0.2324], ["C", 0.5, 0.3333, 0.2324], ["C", 0.6667, 0.6667, 0.2324], ["C", 0.8333, 0.0, 0.2324], ["C", 0.6667, 0.1667, 0.2324], ["C", 0.8333, 0.5, 0.2324], ["C", 0.0, 0.8333, 0.2324], ["C", 0.0, 0.3333, 0.2324], ["H", 0.1667, 0.6667, 0.2557], ["H", 0.3333, 0.0, 0.2557], ["H", 0.1667, 0.1667, 0.2557], ["H", 0.3333, 0.5, 0.2557], ["H", 0.5, 0.8333, 0.2557], ["H", 0.5, 0.3333, 0.2557], ["H", 0.6667, 0.6667, 0.2557], ["H", 0.8333, 0.0, 0.2557], ["H", 0.6667, 0.1667, 0.2557], ["H", 0.8333, 0.5, 0.2557], ["H", 0.0, 0.8333, 0.2557], ["H", 0.0, 0.3333, 0.2557], ["La", 0.8315, 0.8382, 0.7955], ["O", 0.0061, 0.5111, 0.9631], ["O", 0.588, 0.7678, 0.7785], ["O", 0.7494, 0.207, 0.8728], ["O", 0.1398, 0.1619, 0.8457], ["O", 0.3075, 0.364, 0.7872], ["O", 0.8799, 0.6122, 0.6874], ["Y", 0.2757, 0.3659, 0.7384], ["O", 0.9722, 0.9625, 0.9664], ["O", 0.2525, 0.5078, 0.8442], ["La", 0.0153, 0.1154, 0.9314], ["La", 0.2939, 0.3678, 0.8772], ["La", 0.0642, 0.9919, 0.7311], ["O", 0.4961, 0.4228, 0.849], ["O", 0.0995, 0.9532, 0.906], ["O", 0.3826, 0.613, 0.9042], ["O", 0.7687, 0.9906, 0.9131], ["Y", 0.4594, 0.0883, 0.7306], ["O", 0.9492, 0.5016, 0.7485], ["La", 0.3712, 0.5805, 0.6695], ["O", 0.8859, 0.2905, 0.6864], ["La", 0.6719, 0.0649, 0.6646], ["O", 0.3181, 0.1781, 0.7436], ["O", 0.4429, 0.2544, 0.9049], ["O", 0.3016, 0.9809, 0.8441], ["La", 0.9574, 0.5139, 0.6555], ["La", 0.7734, 0.4077, 0.7934], ["O", 0.6574, 0.0431, 0.7404], ["La", 0.1821, 0.6832, 0.7318], ["O", 0.5051, 0.5241, 0.9639], ["La", 0.0497, 0.1866, 0.6634], ["La", 0.0548, 0.2501, 0.8062], ["O", 0.5142, 0.0008, 0.9625], ["O", 0.3263, 0.6838, 0.6304], ["O", 0.3456, 0.5974, 0.7317], ["O", 0.8857, 0.9813, 0.6935], ["O", 0.045, 0.2443, 0.7474], ["Y", 0.0845, 0.9311, 0.8593], ["O", 0.9874, 0.9891, 0.6317], ["La", 0.8005, 0.7738, 0.6621], ["O", 0.5219, 0.8232, 0.8382], ["O", 0.8562, 0.1813, 0.6298], ["La", 0.7401, 0.9872, 0.862], ["O", 0.8131, 0.049, 0.8099], ["La", 0.5699, 0.7538, 0.934], ["La", 0.6076, 0.8002, 0.7276], ["O", 0.2732, 0.3265, 0.6898], ["O", 0.4878, 0.8372, 0.6871], ["O", 0.8436, 0.7861, 0.7447], ["Y", 0.8564, 0.265, 0.7321], ["O", 0.4889, 0.9966, 0.6307], ["O", 0.1342, 0.6446, 0.9052], ["O", 0.1601, 0.8301, 0.9638], ["O", 0.9904, 0.6837, 0.8595], ["La", 0.4597, 0.5679, 0.8127], ["O", 0.8452, 0.1582, 0.9644], ["O", 0.8483, 0.8472, 0.8494], ["O", 0.9372, 0.3809, 0.8192], ["O", 0.6797, 0.6469, 0.9093], ["O", 0.7172, 0.5849, 0.8064], ["O", 0.6645, 0.3192, 0.9637], ["O", 0.3613, 0.9446, 0.7694], ["La", 0.7544, 0.5502, 0.7277], ["O", 0.07, 0.3325, 0.9026], ["O", 0.3328, 0.1765, 0.9639], ["O", 0.5004, 0.5063, 0.6325], ["O", 0.6668, 0.8438, 0.632], ["La", 0.7426, 0.6035, 0.8638], ["O", 0.148, 0.8095, 0.6313], ["Y", 0.3092, 0.8733, 0.6652], ["La", 0.4864, 0.3153, 0.6631], ["O", 0.8446, 0.6439, 0.6288], ["O", 0.0717, 0.0072, 0.7835], ["La", 0.5664, 0.9719, 0.7936], ["La", 0.3159, 0.1256, 0.7954], ["Y", 0.1825, 0.5162, 0.9358], ["O", 0.6579, 0.3064, 0.744], ["O", 0.1682, 0.3694, 0.6306], ["La", 0.517, 0.1812, 0.8627], ["O", 0.8043, 0.6404, 0.9651], ["O", 0.3507, 0.6766, 0.9648], ["O", 0.5696, 0.1967, 0.8104], ["O", 0.1595, 0.3283, 0.9634], ["La", 0.968, 0.4408, 0.8702], ["La", 0.9683, 0.6958, 0.9285], ["La", 0.3248, 0.0129, 0.9319], ["O", 0.6026, 0.6065, 0.6969], ["La", 0.71, 0.1746, 0.9275], ["O", 0.7855, 0.4531, 0.9033], ["La", 0.3188, 0.7577, 0.8688], ["Y", 0.6003, 0.4362, 0.9337], ["O", 0.4946, 0.1185, 0.6838], ["O", 0.6816, 0.3346, 0.6325], ["O", 0.3205, 0.164, 0.6322], ["O", 0.2194, 0.9029, 0.7103], ["O", 0.4773, 0.976, 0.896], ["O", 0.1735, 0.632, 0.6827]]}, "definitions": "The barrier for holes is the channel's valence edge less the insulator's, and that for electrons is the insulator's conduction edge less the channel's. By our own rule, the glass's valence edge passes over one filled level for every 20 anions, which in oxides usually puts it 0.2 to 0.7 eV under the highest, and with nitrogen can put it further. Its conduction edge passes over up to as many empty levels that are spread over fewer than ten atoms.", "notes_on_the_results": {"caveats": ["Half or more of this design's stacks partly crystallised, so its mean barriers aren't those of a wholly amorphous insulator."]}, "run_times": ["r²SCAN and HSE06 on the channel's crystal (8 atoms): 8 s on 16 vCPUs (Intel Xeon).", "melt, quench and vibrations of the glass with PET-MAD, 6 runs (90 atoms): 1,531 to 1,682 s each on 4 vCPUs (AMD EPYC).", "r²SCAN relaxation of the glass in the DFT code, 6 runs (90 atoms): 115 to 492 s each on 16 vCPUs (AMD EPYC).", "levels of the glass in the DFT code, once with HSE06 and twice with dielectric-dependent PBE0, 6 runs (90 atoms): 257 to 524 s each on 16 vCPUs (AMD EPYC, Intel Xeon).", "melt and quench of the insulator on the channel with PET-MAD, 10 runs (265 atoms): 1,105 to 1,538 s each on 16 vCPUs (AMD EPYC).", "r²SCAN relaxation of the stack in the DFT code, 10 runs (361 atoms): 191 to 703 s each on 16 vCPUs (AMD EPYC, Intel Xeon)."]}